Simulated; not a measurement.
{"formula": "Co2ZnGa2", "space_group": "P4/mbm", "property": "plasma frequency and Fermi velocity", "method": {"name": "r²SCAN", "program": "The DFT code and BoltzTraP2 26.3.1", "known_error": "In our tests on 28 metals, its plasma frequencies missed the measured ones by 13% in the median and were mostly too high, most of all in the magnets Fe and FeSn, at 1.7 and 2.6 times the measured."}, "notes": ["BoltzTraP2 interpolated the bands from 392 irreducible k-points. The sums over the Fermi surface are at 300 K, without spin–orbit coupling. The plasma frequency is Drude's, unscreened. All electrons are taken to have one mean free path λ, which isn't calculated. Correlations that make electrons heavier are left out.", "These are the figures of the magnetic order that is given, and can change much with that order.", "The remaining notes are on the crystal's structure and ground state.", "r²SCAN puts the magnetic metals Cr, Fe and Co too low in energy beside many of their compounds, so one that has been made can seem unstable, most of all where that element is among its competing phases.", "r²SCAN can give a metal moments that are too large, or that the real one lacks, and can choose the wrong order."], "structure": {"cell": {"a": 6.471, "c": 3.083}, "sites": [["Co", "4g", 0.1484, 0.6484, 0], ["Zn", "2a", 0, 0, 0], ["Ga", "4h", 0.3503, 0.8503, 0.5]], "relaxed_in": "r²SCAN", "starting_structure": "a calculated one from the Alexandria database"}, "values": {"plasma_frequency_eV": 3.63, "rms_fermi_velocity_1e5_m_per_s": 5.4, "resistivity_times_mean_free_path_1e-16_ohm_m2": 23.9, "lowest_plasma_frequency_eV": 3.4, "highest_plasma_frequency_eV": 4.07, "resistivity_times_mean_free_path_along_best_axis_1e-16_ohm_m2": 18.8, "resistivity_times_mean_free_path_along_worst_axis_1e-16_ohm_m2": 27.7, "spin_polarisation_of_current_percent": 79}, "ground_state": {"method": "r²SCAN", "program": "dft", "energy_above_hull_meV_per_atom": 93, "magnetic_order": "ferromagnetic"}, "notes_on_the_results": {"notes": ["The plasma frequency is 3.40 eV in the ab plane and 4.07 along c, with a root mean square of 3.63.", "The resistivity times λ is 27.7 × 10⁻¹⁶ Ω m² in the ab plane and 18.8 along c, with a harmonic mean of 23.9.", "The mean plasma frequency is 3.44 eV for the majority spin and 1.18 eV for the minority spin, which add in squares. In these sums the two spins have 0.12 and 0.11 states per eV and atom, with root-mean-square velocities of 7.11 and 2.52 × 10⁵ m/s. With one relaxation time, the current's spin polarisation is 79%, in favour of the majority spin."]}, "run_times": {"this_property": ["r²SCAN single point with band energies, 5 runs (10 atoms, 704 k-points, spin-polarised): from 15 s (bands at 72 k-points) to 44 s (bands at 320 k-points) on 16 vCPUs, summing to 2.1 min.", "BoltzTraP2, band interpolation and Boltzmann transport, 3 runs (10 atoms, 12 bands): from 21 s (72 irreducible k-points) to 23 s (392 irreducible k-points) on 4 vCPUs (AMD EPYC), summing to 65 s.", "Together these used 38 vCPU-minutes."]}}